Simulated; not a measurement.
{"formula": "Au5Zn4Bi", "space_group": "P4/mmm", "property": "optical response and colour of a metal", "method": {"name": "r²SCAN", "program": "dft", "known_error": "In our tests on 21 metals, its reflectance near 633 nm missed the measured one by 4 percentage points in the median, but by 19 to 28 in copper, TiN and AuAl₂, and in an earlier test by 38 in VN."}, "notes": ["The spectrum is that of independent particles, without local fields or spin–orbit coupling. The free electrons' damping isn't calculated, but taken as 0.1 eV. The transitions between bands are smeared by 0.1 eV, and their lifetimes, which would smooth peaks and dips, are left out.", "A reflectance is a flat surface's at normal incidence, and the colour is that of its mirror reflection in daylight. They and ε are means over polarisations. The film is free-standing and has that mean ε, and the sunlight is AM1.5G. The sphere is far smaller than the wavelength, and a value for a range is a mean over photon energy.", "r²SCAN puts the filled d bands of Au too high, so any transitions from them begin too low, in a true metal by some tenths of an eV.", "The lowest plasmon is taken as the first energy at which ε₁ rises through zero with an ε₂ under 2, or under 5 if that zero is sharp. The strongest peak of energy loss can lie far higher. Over 8 eV ε₁ often grazes zero, so the plasmon can be many eV wide, and another zero could have counted. Its energy hasn't been tested against measurement."], "values": {"unscreened_plasma_energy_of_free_electrons_eV": 6.76, "least_unscreened_plasma_energy_over_polarisations_eV": 5.71, "polarisation_of_plasmon_and_onset": "across c", "lowest_plasmon_eV": 11.41, "interband_onset_eV": null, "reflectance_percent": {"450 nm": 77, "550 nm": 76, "633 nm": 76, "650 nm": 75}, "permittivity_at_633_nm": {"ε1": -22, "ε2": 24}, "interband_ε2": {"0.5 eV": 131, "0.75 eV": 98, "1 eV": 63, "1.25 eV": 32, "1.5 eV": 24, "2 eV": 23, "3 eV": 7.2, "5 eV": 3.8}, "plasmonic_quality_−ε1/ε2_at_633_nm": 0.89, "colour_CIELAB": {"L*": 90, "a*": 0, "b*": 0, "C*": 0}, "sunlight_absorbed_by_an_opaque_piece_percent": 21, "daylight_through_a_10_nm_film_percent": 17, "width_of_hyperbolic_range_eV": 0.0, "absorption_of_a_small_sphere_in_water_um2_per_um3": {"400 to 700 nm": 11, "700 to 1350 nm": 2.4}, "mean_interband_ε2_from_800_to_2500_nm": 65}, "structure": {"cell": {"a": 3.213, "c": 16.815}, "sites": [["Au", "1a", 0, 0, 0], ["Au", "2g", 0, 0, 0.1809], ["Au", "2g", 0, 0, 0.3584], ["Zn", "2h", 0.5, 0.5, 0.0911], ["Zn", "2h", 0.5, 0.5, 0.2731], ["Bi", "1d", 0.5, 0.5, 0.5]], "relaxed_in": "r²SCAN", "starting_structure": "a calculated one from the Alexandria database"}, "ground_state": {"method": "r²SCAN", "program": "dft", "energy_above_hull_meV_per_atom": 59, "magnetic_order": "none"}, "notes_on_the_results": {"notes": ["The free electrons' plasma energy is 6.76 eV (7.2 across c and 5.7 along c). The plasmon is given for light polarised across c, where the crystal conducts best. With the transitions between bands, the lowest plasmon lies at 11.41 eV, where that polarisation's ε₁ rises through zero and ε₂, with the free electrons' part, is 1.6.", "For light polarised across c, the ε₂ of the transitions between bands is already over 1 at 0.3 eV, the lowest energy that is looked at, so no onset is given. A clear window, in which it stays under 1 just above the plasmon, is looked for only where the plasmon lies under 5 eV.", "At 633 nm, depending on the polarisation, it reflects 75% across c and 78% along c, a contrast of 3 points.", "The absorption of a small sphere of it in water has no strong, clear peak between 0.5 and 5 eV, but rises to 121 μm² per μm³ by 5 eV. The sphere's plasmon needs ε₁ near −3.5 and a small ε₂."]}, "run_times": {"this_property": ["r²SCAN single point with independent-particle optics (10 atoms, 392 k-points, 134 bands, k·p interpolation between the k-points): 2.2 min on 4 vCPUs (AMD EPYC)."]}}